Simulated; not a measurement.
{"formula": "PbZrO3", "space_group": "Pbam", "property": "relaxed structure and formation energy", "method": {"name": "r²SCAN", "program": "dft", "known_error": "On oxides and halides in our tests, it missed measured formation enthalpies by 0.07 eV per atom and volumes by 1% on average. Its competing phases and elements may have used one too. Put on one zero, their energies agreed within 0.13 meV per atom in nine of ten, but about one magnetic run in fifty ended in another state."}, "notes": ["A learned potential took the relaxation's first steps, and DFT finished it. No distortion of lower symmetry was looked for, except any that an order of spins or orbitals brings, so the crystal may be unstable against one.", "The values with spin–orbit coupling rest on a further run, with no atom moved. All the others leave it out. In our tests on four compounds of Pb, formation energies lay 0.12 eV per atom below measured enthalpies on average without the coupling, and 0.03 below with it.", "The hull is built from a list of measured and predicted phases of these elements, in the same method. Most of those were relaxed by a learned potential and then loosely by DFT, which in a few left the potential's cell as it was.", "In our tests the cohesive energies of 22 transition metals missed by 0.4 eV per atom on average, and a compound carries its elements' errors in proportion.", "Without spin–orbit coupling, which lowers free atoms of Tl, Pb, Bi and Po, the cohesive energy is too high.", "A label such as Pb1 counts that element's sites, in the structure's order.", "The formation energy is relative to fcc Pb, ω-Zr (lower in r²SCAN than its usual form) and O₂ molecules.", "The gap in r²SCAN is typically 20 to 30% too narrow, by our tests.", "With spin–orbit coupling a gap in r²SCAN is usually too narrow, so it needn't be nearer the real one than the gap without."], "caution": "Some of these results are doubtful; see the notes after them.", "structure": {"cell": {"a": 5.917, "b": 11.825, "c": 8.221}, "sites": [["Pb", "4g", 0.2027, 0.1302, 0], ["Pb", "4h", 0.1936, 0.1243, 0.5], ["Zr", "8i", 0.2397, 0.3762, 0.2504], ["O", "4e", 0, 0, 0.2964], ["O", "4f", 0, 0.5, 0.269], ["O", "4g", 0.1987, 0.9031, 0], ["O", "4h", 0.2233, 0.8444, 0.5], ["O", "8i", 0.0328, 0.2383, 0.2205]], "relaxed_in": "r²SCAN", "before_relaxation": {"source": "a measured one from the Crystallography Open Database", "space_group": "Pbam", "cell": {"a": 5.888, "b": 11.771, "c": 8.226}, "sites": [["Pb", "4g", 0.2085, 0.13, 0], ["Pb", "4h", 0.2117, 0.1246, 0.5], ["Zr", "8i", 0.2423, 0.3758, 0.253], ["O", "4e", 0, 0, 0.302], ["O", "4f", 0, 0.5, 0.282], ["O", "4g", 0.209, 0.8991, 0], ["O", "4h", 0.2239, 0.8415, 0.5], ["O", "8i", 0.0284, 0.2394, 0.2207]]}}, "values": {"formation_energy_eV_per_atom": -2.71, "energy_above_hull_meV_per_atom": 34, "cohesive_energy_eV_per_atom": 6.12, "band_gap_eV": 3.27, "gap_is_direct": true, "least_direct_gap_eV": 3.27, "density_g_per_cm3": 8.0, "volume_Å3_per_atom": 14.38, "magnetic_order": "none", "formation_energy_with_spin_orbit_eV_per_atom": -2.648, "band_gap_with_spin_orbit_eV": 2.98, "least_direct_gap_with_spin_orbit_eV": 2.98, "dimensions_of_bonding": 3, "is_polar": false, "nearest_neighbours_Å": {"Zr–O": 2.04, "Pb–O": 2.41}, "neighbours": {"Pb1": "4 O (1 at 2.41, 2 at 2.43 and 1 at 2.69 Å) [PbO₄, all to one side, with angles of 71, 80, 96 and 121°; 4 more O at 3.08 to 3.12 Å]", "Pb2": "8 O at 2.49 to 3.01 Å [1 more O at 3.31 Å]", "Zr": "6 O at 2.04 to 2.21 Å [ZrO₆ octahedron, angles 81 to 99°]", "O1, O3 and O4": "2 Zr at 2.10 to 2.16 Å (154 to 160° apart) and 2 Pb at 2.41 to 2.69 Å", "O2": "2 Zr at 2.04 Å (171° apart) and 2 Pb at 3.01 Å", "O5": "2 Zr at 2.05 and 2.21 Å (160° apart) and 2 Pb at 2.43 and 2.83 Å"}, "shortest_distances_of_other_pairs_Å": {"Pb–Zr": 3.38, "Pb–Pb": 3.73}, "lowest_mixture_of_other_formulas": [{"formula": "ZrO2", "space_group": "P2_1/c", "share_of_atoms": 0.6, "formation_energy_eV_per_atom": -3.742, "structure_is_from": "the Materials Project"}, {"formula": "PbO", "space_group": "P4/nmm", "share_of_atoms": 0.4, "formation_energy_eV_per_atom": -1.248, "structure_is_from": "the Materials Project"}], "energy_above_that_mixture_meV_per_atom": 34}, "measured": ["Measured at 300 K: a = 5.888 Å, b = 11.771 Å and c = 8.226 Å (Yamasaki et al., Acta Crystallographica B, 1998; COD 2003071). The relaxed volume is 0.9% larger. In the measured cell, the relaxed fractional coordinates put every atom within 0.11 Å of its measured place.", "The measured pressure of the first change of structure is 2.3 GPa, by x-ray diffraction and Raman spectroscopy, on a powder, to another orthorhombic phase (quoted by Souza Filho et al., arXiv:cond-mat/9905380, 1999).", "Measured: density 8.3 g/cm³.", "Measured: volume 14.25 Å³/atom (300 K, diffraction).", "Measured: volume 14.27 Å³/atom (100 K, diffraction)."], "notes_on_the_results": {"notes": ["Through its 4 O, Pb1 shares edges with 1 Pb and 2 Zr, and corners with 2 Pb (Pb–O–Pb 102°) and 4 Zr. Through its 8 O, Pb2 shares faces with 2 Zr, edges with 2 Pb and 4 Zr, and corners with 4 Pb and 2 Zr. Through its 6 O, Zr shares a face with 1 Pb, edges with 3 Pb, and corners with 3 Pb and 6 Zr (Zr–O–Zr 154 to 171°).", "Another structure of this formula, one from the Materials Project in space group Pba2, lies 3 meV per atom above the crystal, which counts as a tie, and its volume is about 2% larger.", "The relaxed crystal is itself among the listed phases, one from the Materials Project, and the Materials Project or the COD lists a sample in its space group.", "No moments survive from a start with parallel spins.", "The band gap is direct, at Γ.", "Its band edges weren't searched for again with spin–orbit coupling, so its gap with that may be too wide."]}, "run_times": {"relaxation_and_ground_state": ["The learned potential PET-MAD, first guess at the structure, which DFT may not use (40 atoms): 19 s on 4 vCPUs (AMD EPYC).", "r²SCAN single point, 3 runs (40 atoms): from 24 s (16 k-points, spin-polarised) to 78 s (80 k-points) on 4 vCPUs, summing to 2.4 min.", "r²SCAN relaxation (40 atoms, 16 k-points, 6 steps): 32 s on 4 vCPUs (AMD EPYC 9R45).", "r²SCAN single point with band energies, 3 runs (40 atoms, 16 k-points): from 6 s (bands at 6 k-points) to 29 s (bands at 42 k-points) on 16 vCPUs, summing to 44 s.", "r²SCAN+SOC single point with band energies (40 atoms, 12 k-points, bands at 11 k-points): 23 s on 16 vCPUs (AMD EPYC).", "Together these used 31 vCPU-minutes."]}}